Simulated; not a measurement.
{"formula": "Sc4Zr2Ga3N3", "space_group": "C2/c", "property": "orbital make-up of the electronic states", "method": {"name": "r²SCAN, with Löwdin's projections of the states", "program": "our DFT code", "known_error": "In our tests on 61 crystals, our DFT code and VASP agreed within 0.05 eV on a centre and 1 point on a share nine times in ten, but another choice of orbitals often changes a share by 10 to 60% of itself, and typically moves a centre by 0.1 eV, or by 0.3 for an early metal's d and 0.7 for a metal's p."}, "notes": ["Our DFT code projects the states on free atoms' orbitals, made orthogonal by Löwdin's method, and our own script averages over energy, so counts and shares are approximate.", "A shell's centre is the mean energy of the middle 80% of its filled states, over all its element's atoms, and its marks are the means around their 10% and 90% points. Its count includes its share of the bonds, so a formally empty shell has one too.", "What a shell has below the lowest energy that is counted, as in the 2s bands of N, O and F, is left out, so its count can be short.", "Energies are from the Fermi level, and states are counted down to −12 eV, or −17 for Ga 4s. A shell may have gaps between its marks, so its centre is a mean and needn't be a level. Weight in a distant band can pull a mark far out, and the centre too.", "Densities of states are of both spins, and are converged to about 5%, except beside narrow peaks and in dips. Those at the Fermi level are averaged over about 0.1 eV, so beside a steep edge they take in its tail.", "The rest of the states lies in shells that aren't named, such as most elements' outer s, or in no orbital, as between the atoms. Most metals' empty p shells aren't projected on, so their neighbours' counts and shares take in part of that weight.", "The d shell of Sc is wide enough to take in part of the neighbours' states, so its weight in the filled states and at the Fermi level can be too high."], "values": {"filled_shells": {"Sc 3d": {"electrons_per_atom": 1.7, "centre_eV": -2.32, "lower_mark_eV": -5.2, "upper_mark_eV": -0.3}, "Zr 4d": {"electrons_per_atom": 2.7, "centre_eV": -2.59, "lower_mark_eV": -5.3, "upper_mark_eV": -0.3}, "Ga 4s": {"electrons_per_atom": 1.3, "centre_eV": -5.69, "lower_mark_eV": -8.0, "upper_mark_eV": -2.9}, "Ga 4p": {"electrons_per_atom": 2.3, "centre_eV": -1.92, "lower_mark_eV": -6.1, "upper_mark_eV": -0.6}, "N 2p": {"electrons_per_atom": 4.1, "centre_eV": -4.4, "lower_mark_eV": -5.3, "upper_mark_eV": -3.5}}, "states_at_the_fermi_level_per_eV_per_atom": 0.37, "mean_states_per_eV_per_atom_in_ranges_from_the_fermi_level": {"−1.5 to 0 eV": 0.58, "−0.3 to 0 eV": 0.45, "0 to 0.3 eV": 0.28, "0 to 1.5 eV": 0.35}, "shares_at_the_fermi_level_percent": {"Sc 3d": 45, "Zr 4d": 32, "Ga 4p": 15, "N 2p": 3, "Ga 4s": 2, "the rest": 4}, "states_at_the_fermi_level_per_eV_per_atom_of_its_element": {"Sc 3d": 0.51, "Zr 4d": 0.71, "Ga 4s": 0.027, "Ga 4p": 0.23, "N 2p": 0.042}}, "structure": {"cell": {"a": 9.716, "b": 5.612, "c": 14.345, "beta": 103.07}, "sites": [["Sc", "8f", 0.1124, 0.0817, 0.0875], ["Sc", "8f", 0.2201, 0.0844, 0.4125], ["Zr", "8f", 0.0544, 0.4161, 0.9114], ["Ga", "4e", 0, 0.9145, 0.25], ["Ga", "8f", 0.1656, 0.4173, 0.2495], ["N", "4c", 0.25, 0.25, 0], ["N", "8f", 0.0832, 0.2504, 0.5]], "relaxed_in": "r²SCAN", "starting_structure": "a calculated one from the Open Quantum Materials Database"}, "ground_state": {"method": "r²SCAN", "program": "our DFT code", "energy_above_hull_meV_per_atom": 120, "magnetic_order": "none"}, "notes_on_the_results": {"notes": ["Within 1.5 eV of the Fermi level the density of states, per eV and atom and averaged over about 0.1 eV, is highest (0.94) at −0.95 eV. It stays above half of that from −1.68 to −0.78 eV, which reaches beyond those 1.5 eV. Within 1.5 eV of the Fermi level it is lowest (0.26) at +0.25 eV."]}, "run_times": {"this_property": ["Our DFT code, r²SCAN single point with density of states (24 atoms, 8×8×8 k-mesh, 14×14×14 k-mesh for the density of states): 11 min on 16 vCPUs (Intel Xeon)."]}}